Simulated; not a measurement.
{"formula": "TlBiSe2", "space_group": "R-3m", "property": "dielectric response", "method": {"name": "r²SCAN perturbation theory for the field, and r²SCAN+rVV10 finite displacements for the vibrations, at 0 K", "program": "dft", "known_error": "In our tests of r²SCAN on salts of Pb or Bi, without spin–orbit coupling, the static permittivity was typically 17% from the measured one and up to 68% (12 crystals), and the electronic permittivity was typically 26% too low where it was over 10 (6 crystals)."}, "notes": ["The indices and the reflectance, at normal incidence, hold well below the gap and above the vibrations, and the polarisability is by Clausius and Mossotti's relation. A single permittivity is a mean over directions, and the single index and the reflectance follow from the mean electronic permittivity. The principal indices are listed lowest first, and the birefringence is their spread.", "Tensors have x along a and y in the plane of a and b, and a Born tensor is that of the atom at its site's listed position, with a row for each direction of the field.", "The listed frequencies are harmonic, at Γ and transverse, with each degenerate set given once. Stability away from Γ wasn't calculated.", "The remaining notes are on the crystal's structure and ground state.", "The ground state's two gaps alone don't show whether spin–orbit coupling has inverted the bands.", "Without spin–orbit coupling, the gap in r²SCAN+rVV10 of a compound of Pb, Bi or Po can be far wider than the real one, as it is in PbTe and Bi₂Te₃.", "With spin–orbit coupling a gap in r²SCAN+rVV10 is usually too narrow, unless the bands are inverted, so it needn't be nearer the real one than the gap without."], "caution": "Some of these results are doubtful; see the notes after them.", "structure": {"cell": {"a": 4.248, "c": 22.634}, "sites": [["Tl", "3a", 0, 0, 0], ["Bi", "3b", 0, 0, 0.5], ["Se", "6c", 0, 0, 0.2396]], "relaxed_in": "r²SCAN+rVV10", "starting_structure": "a calculated one from the Materials Project"}, "values": {"static_permittivity": 84.9, "electronic_permittivity": 16.6, "ionic_permittivity": 68.3, "refractive_index": 4.08, "principal_refractive_indices": [4.008, 4.113, 4.113], "birefringence": 0.105, "reflectance_below_the_gap": 0.367, "electronic_polarisability_Å3_per_formula_unit": 23.6, "static_permittivity_tensor": [[96.0, 0, 0], [0, 96.0, 0], [0, 0, 62.6]], "electronic_permittivity_tensor": [[16.9, 0, 0], [0, 16.9, 0], [0, 0, 16.1]], "born_charges_e": [{"site": "Tl", "mean": 2.64, "tensor": [[1.94, 0, 0], [0, 1.94, 0], [0, 0, 4.05]]}, {"site": "Bi", "mean": 5.89, "tensor": [[7.19, 0, 0], [0, 7.19, 0], [0, 0, 3.31]]}, {"site": "Se", "mean": -4.27, "tensor": [[-4.56, 0, 0], [0, -4.56, 0], [0, 0, -3.68]]}], "infrared_active_frequencies_cm-1": [44, 51, 65, 133], "permittivity_that_each_adds": [0.01, 13.8, 52.7, 1.74], "other_optical_frequencies_cm-1": [133, 150], "highest_polar_longitudinal_frequency_cm-1": 160}, "ground_state": {"method": "r²SCAN+rVV10", "program": "dft", "energy_above_hull_meV_per_atom": 0, "magnetic_order": "none"}, "notes_on_the_results": {"notes": ["The least direct gap is only 0.34 eV in r²SCAN+rVV10, whose gaps are usually too narrow, and spin–orbit coupling is left out, so the electronic permittivity and the figures that follow from it may be far off.", "Of the 68.3 that the ions add to the mean permittivity, 52.7 comes from the vibration at 65 cm⁻¹ (kinetic energy 67% Se and 31% Bi) and 13.8 from that at 51 cm⁻¹ (59% Tl and 35% Se). The polar vibrations' mean frequency, weighted by what each adds and taken over inverse squares, is 62 cm⁻¹.", "The lowest optical vibration's kinetic energy is 62% Tl and 33% Bi, and the highest one's 100% Se.", "Spin–orbit coupling may invert the bands, and these values, which leave it out, could then be far off.", "The structure's symmetry forbids piezoelectricity."]}, "run_times": {"this_property": ["r²SCAN+rVV10 finite-difference Γ-point phonons with their ground state (4 atoms, 392 k-points): 59 s on 4 vCPUs (Intel Xeon 6975P-C).", "r²SCAN DFPT permittivity and Born charges with their ground state (4 atoms, 392 k-points, further k-points of its own for the field's response): 33 s on 16 vCPUs (AMD EPYC).", "Together these used 13 vCPU-minutes."]}}